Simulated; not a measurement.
{"material": "amorphous Ga₀.₇Ba₀.₃O₁.₃₅ on 4H-SiC", "family": "amorphous insulators on GaN and silicon carbide", "design": {"channel": "4H-SiC", "host": "Ga", "guest": "Ba", "share": 0.3, "nitrogen": 0}, "what": "one periodic stack of amorphous Ga₀.₇Ba₀.₃O₁.₃₅ and 4H-SiC(0001), with two interfaces", "formula": "Ba13Ga30C120H24O70Si120", "method": "Quenched from the melt with the learned potential PET-MAD, and partly relaxed in r²SCAN with the channel's inner planes held. The barriers use this stack's line-up, HSE06 edges for the channel, and dielectric-dependent PBE0 edges for the vibrating glass. The channel is two mirrored halves, whose backs are capped with hydrogen and face each other across a gap.", "check_against_measurements": {"summary": "Barriers for holes were compared with 18 photoemission values from three groups, mostly of simple oxides on GaN. A change of insulator within one group's values was 0.63 eV off, against 1.03 eV for predicting no change, but among the metal oxides alone it was hardly better than predicting no change. Barriers for electrons failed the same check (1.6 eV off, no better than no change), and oxynitrides, the interface's own dipole and the other properties are unchecked.", "properties": {"barrier for holes": {"bar": "missed, with an error in a change of 0.63 eV, where 0.5 was allowed and predicting no change gives 1.03", "least_change_taken_as_resolved": "0.65 eV"}}, "failed": {"barrier for electrons": "an error in a change of 1.63 eV, against a bar of 0.50 and 1.60 for predicting no change"}}, "known_limit": "Against 12 measured cases on GaN and SiC, ten of this method's conduction edges were within about 0.8 eV, as often high as low. MgO's was about 3 eV too low, and that of an oxide of Al and Ti 1.5 eV too high. So a change in the barrier for electrons between insulators was no better than predicting none.", "caveats": ["By our own rule, a cell is partly crystallised if its cations' strongest Bragg peak is over half a perfect crystal's. Glassy ones have 0.15 to 0.4 of it, and some lie between.", "The hybrid's gaps of these glasses can miss those of real films by about 2 eV either way. Silica's is 9.9 eV against a measured 8.9 (Afanas'ev and Stesmans, 2000), and MgO's barriers on GaN are 2.3 eV for holes and 0.1 for electrons, against a measured 1.2 and 2.8 (Supardan and colleagues, 2019)."], "quench_ps": 13.8, "partly_crystallised": false, "strongest_bragg_peak_of_the_cations": 0.246, "barriers_ev": {"electrons": -0.315, "holes": 2.242}, "r2scan_gap_at_one_k_point_ev": 2.365, "largest_force_left_ev_angstrom": 0.04, "structure_from_learned_potential": {"lattice_angstrom": [[9.228, 5.328, 0.0], [-9.228, 5.328, 0.0], [0.0, 0.0, 47.254]], "sites_fractional": [["Si", 0.9983, 0.5068, 0.5805], ["Si", 0.1701, 0.8376, 0.5789], ["Si", 0.9983, 0.0034, 0.5785], ["Si", 0.1665, 0.3414, 0.579], ["Si", 0.3312, 0.6697, 0.5802], ["Si", 0.3311, 0.1725, 0.5795], ["Si", 0.4985, 0.5047, 0.5799], ["Si", 0.6654, 0.8387, 0.581], ["Si", 0.4976, 0.004, 0.5793], ["Si", 0.6648, 0.3357, 0.5803], ["Si", 0.8306, 0.6689, 0.5798], ["Si", 0.8318, 0.1704, 0.5808], ["C", 0.1659, 0.6687, 0.5662], ["C", 0.3333, 0.0067, 0.5662], ["C", 0.1651, 0.1727, 0.5662], ["C", 0.333, 0.5047, 0.5666], ["C", 0.498, 0.8358, 0.5671], ["C", 0.4991, 0.3374, 0.5668], ["C", 0.6651, 0.6718, 0.5669], ["C", 0.8313, 0.0035, 0.5666], ["C", 0.6661, 0.1702, 0.5667], ["C", 0.8313, 0.5023, 0.5667], ["C", 0.9996, 0.8355, 0.567], ["C", 0.998, 0.338, 0.5676], ["Si", 0.1664, 0.6667, 0.5266], ["Si", 0.3336, 0.0013, 0.5264], ["Si", 0.1665, 0.1679, 0.5263], ["Si", 0.3334, 0.5009, 0.5265], ["Si", 0.4997, 0.8335, 0.5269], ["Si", 0.5001, 0.334, 0.5268], ["Si", 0.6664, 0.6678, 0.5269], ["Si", 0.8325, 0.0004, 0.5268], ["Si", 0.6667, 0.1674, 0.5268], ["Si", 0.8329, 0.5003, 0.5268], ["Si", 0.9996, 0.8332, 0.5267], ["Si", 0.9992, 0.3339, 0.527], ["C", 0.1667, 0.5, 0.5134], ["C", 0.3333, 0.8333, 0.5134], ["C", 0.1667, 1.0, 0.5134], ["C", 0.3333, 0.3333, 0.5134], ["C", 0.5, 0.6667, 0.5134], ["C", 0.5, 0.1667, 0.5134], ["C", 0.6667, 0.5, 0.5134], ["C", 0.8333, 0.8333, 0.5134], ["C", 0.6667, 1.0, 0.5134], ["C", 0.8333, 0.3333, 0.5134], ["C", 0.0, 0.6667, 0.5134], ["C", 0.0, 0.1667, 0.5134], ["Si", 0.1667, 0.5, 0.4734], ["Si", 0.3333, 0.8333, 0.4734], ["Si", 0.1667, 1.0, 0.4734], ["Si", 0.3333, 0.3333, 0.4734], ["Si", 0.5, 0.6667, 0.4734], ["Si", 0.5, 0.1667, 0.4734], ["Si", 0.6667, 0.5, 0.4734], ["Si", 0.8333, 0.8333, 0.4734], ["Si", 0.6667, 1.0, 0.4734], ["Si", 0.8333, 0.3333, 0.4734], ["Si", 0.0, 0.6667, 0.4734], ["Si", 0.0, 0.1667, 0.4734], ["C", 0.1667, 0.6667, 0.46], ["C", 0.3333, 0.0, 0.46], ["C", 0.1667, 0.1667, 0.46], ["C", 0.3333, 0.5, 0.46], ["C", 0.5, 0.8333, 0.46], ["C", 0.5, 0.3333, 0.46], ["C", 0.6667, 0.6667, 0.46], ["C", 0.8333, 0.0, 0.46], ["C", 0.6667, 0.1667, 0.46], ["C", 0.8333, 0.5, 0.46], ["C", 0.0, 0.8333, 0.46], ["C", 0.0, 0.3333, 0.46], ["Si", 0.1667, 0.6667, 0.4201], ["Si", 0.3333, 0.0, 0.4201], ["Si", 0.1667, 0.1667, 0.4201], ["Si", 0.3333, 0.5, 0.4201], ["Si", 0.5, 0.8333, 0.4201], ["Si", 0.5, 0.3333, 0.4201], ["Si", 0.6667, 0.6667, 0.4201], ["Si", 0.8333, 0.0, 0.4201], ["Si", 0.6667, 0.1667, 0.4201], ["Si", 0.8333, 0.5, 0.4201], ["Si", 0.0, 0.8333, 0.4201], ["Si", 0.0, 0.3333, 0.4201], ["C", 1.0, 0.5, 0.4069], ["C", 0.1667, 0.8333, 0.4069], ["C", 0.0, 0.0, 0.4069], ["C", 0.1667, 0.3333, 0.4069], ["C", 0.3333, 0.6667, 0.4069], ["C", 0.3333, 0.1667, 0.4069], ["C", 0.5, 0.5, 0.4069], ["C", 0.6667, 0.8333, 0.4069], ["C", 0.5, 1.0, 0.4069], ["C", 0.6667, 0.3333, 0.4069], ["C", 0.8333, 0.6667, 0.4069], ["C", 0.8333, 0.1667, 0.4069], ["Si", 1.0, 0.5, 0.3668], ["Si", 0.1667, 0.8333, 0.3668], ["Si", 0.0, 0.0, 0.3668], ["Si", 0.1667, 0.3333, 0.3668], ["Si", 0.3333, 0.6667, 0.3668], ["Si", 0.3333, 0.1667, 0.3668], ["Si", 0.5, 0.5, 0.3668], ["Si", 0.6667, 0.8333, 0.3668], ["Si", 0.5, 1.0, 0.3668], ["Si", 0.6667, 0.3333, 0.3668], ["Si", 0.8333, 0.6667, 0.3668], ["Si", 0.8333, 0.1667, 0.3668], ["C", 0.1667, 0.6667, 0.3535], ["C", 0.3333, 0.0, 0.3535], ["C", 0.1667, 0.1667, 0.3535], ["C", 0.3333, 0.5, 0.3535], ["C", 0.5, 0.8333, 0.3535], ["C", 0.5, 0.3333, 0.3535], ["C", 0.6667, 0.6667, 0.3535], ["C", 0.8333, 0.0, 0.3535], ["C", 0.6667, 0.1667, 0.3535], ["C", 0.8333, 0.5, 0.3535], ["C", 0.0, 0.8333, 0.3535], ["C", 0.0, 0.3333, 0.3535], ["H", 0.1667, 0.6667, 0.3308], ["H", 0.3333, 0.0, 0.3308], ["H", 0.1667, 0.1667, 0.3308], ["H", 0.3333, 0.5, 0.3308], ["H", 0.5, 0.8333, 0.3308], ["H", 0.5, 0.3333, 0.3308], ["H", 0.6667, 0.6667, 0.3308], ["H", 0.8333, 0.0, 0.3308], ["H", 0.6667, 0.1667, 0.3308], ["H", 0.8333, 0.5, 0.3308], ["H", 0.0, 0.8333, 0.3308], ["H", 0.0, 0.3333, 0.3308], ["Si", 0.0013, 0.5008, 0.0005], ["Si", 0.1713, 0.8321, 0.0005], ["Si", 0.0051, 0.9999, 0.9996], ["Si", 0.1651, 0.3306, 0.0015], ["Si", 0.3356, 0.668, 0.0003], ["Si", 0.3326, 0.1619, 0.9991], ["Si", 0.4983, 0.5001, 0.0002], ["Si", 0.6759, 0.8324, 0.9994], ["Si", 0.5067, 0.002, 0.9983], ["Si", 0.6669, 0.3352, 0.0012], ["Si", 0.8347, 0.6641, 0.9995], ["Si", 0.8362, 0.1685, 0.9996], ["C", 0.1693, 0.6669, 0.0138], ["C", 0.338, 0.999, 0.0127], ["C", 0.1683, 0.1647, 0.0134], ["C", 0.3327, 0.5, 0.0139], ["C", 0.5059, 0.8347, 0.0119], ["C", 0.4974, 0.332, 0.0129], ["C", 0.6683, 0.6638, 0.0132], ["C", 0.8389, 0.0023, 0.0126], ["C", 0.6693, 0.1675, 0.0133], ["C", 0.8345, 0.5005, 0.0138], ["C", 0.0022, 0.8324, 0.0129], ["C", 0.0, 0.3332, 0.0136], ["Si", 0.1672, 0.6668, 0.0535], ["Si", 0.3345, 0.9999, 0.0529], ["Si", 0.1668, 0.1659, 0.0533], ["Si", 0.3332, 0.5002, 0.0535], ["Si", 0.5012, 0.8339, 0.0527], ["Si", 0.4991, 0.3329, 0.0531], ["Si", 0.667, 0.666, 0.0531], ["Si", 0.8345, 0.0006, 0.053], ["Si", 0.667, 0.1665, 0.0532], ["Si", 0.8335, 0.5004, 0.0534], ["Si", 0.0002, 0.8332, 0.0531], ["Si", 0.9995, 0.3332, 0.0534], ["C", 0.1667, 0.5, 0.0665], ["C", 0.3333, 0.8333, 0.0665], ["C", 0.1667, 1.0, 0.0665], ["C", 0.3333, 0.3333, 0.0665], ["C", 0.5, 0.6667, 0.0665], ["C", 0.5, 0.1667, 0.0665], ["C", 0.6667, 0.5, 0.0665], ["C", 0.8333, 0.8333, 0.0665], ["C", 0.6667, 1.0, 0.0665], ["C", 0.8333, 0.3333, 0.0665], ["C", 0.0, 0.6667, 0.0665], ["C", 0.0, 0.1667, 0.0665], ["Si", 0.1667, 0.5, 0.1066], ["Si", 0.3333, 0.8333, 0.1066], ["Si", 0.1667, 1.0, 0.1066], ["Si", 0.3333, 0.3333, 0.1066], ["Si", 0.5, 0.6667, 0.1066], ["Si", 0.5, 0.1667, 0.1066], ["Si", 0.6667, 0.5, 0.1066], ["Si", 0.8333, 0.8333, 0.1066], ["Si", 0.6667, 1.0, 0.1066], ["Si", 0.8333, 0.3333, 0.1066], ["Si", 0.0, 0.6667, 0.1066], ["Si", 0.0, 0.1667, 0.1066], ["C", 0.1667, 0.6667, 0.1199], ["C", 0.3333, 0.0, 0.1199], ["C", 0.1667, 0.1667, 0.1199], ["C", 0.3333, 0.5, 0.1199], ["C", 0.5, 0.8333, 0.1199], ["C", 0.5, 0.3333, 0.1199], ["C", 0.6667, 0.6667, 0.1199], ["C", 0.8333, 0.0, 0.1199], ["C", 0.6667, 0.1667, 0.1199], ["C", 0.8333, 0.5, 0.1199], ["C", 0.0, 0.8333, 0.1199], ["C", 0.0, 0.3333, 0.1199], ["Si", 0.1667, 0.6667, 0.1599], ["Si", 0.3333, 0.0, 0.1599], ["Si", 0.1667, 0.1667, 0.1599], ["Si", 0.3333, 0.5, 0.1599], ["Si", 0.5, 0.8333, 0.1599], ["Si", 0.5, 0.3333, 0.1599], ["Si", 0.6667, 0.6667, 0.1599], ["Si", 0.8333, 0.0, 0.1599], ["Si", 0.6667, 0.1667, 0.1599], ["Si", 0.8333, 0.5, 0.1599], ["Si", 0.0, 0.8333, 0.1599], ["Si", 0.0, 0.3333, 0.1599], ["C", 1.0, 0.5, 0.1731], ["C", 0.1667, 0.8333, 0.1731], ["C", 0.0, 0.0, 0.1731], ["C", 0.1667, 0.3333, 0.1731], ["C", 0.3333, 0.6667, 0.1731], ["C", 0.3333, 0.1667, 0.1731], ["C", 0.5, 0.5, 0.1731], ["C", 0.6667, 0.8333, 0.1731], ["C", 0.5, 1.0, 0.1731], ["C", 0.6667, 0.3333, 0.1731], ["C", 0.8333, 0.6667, 0.1731], ["C", 0.8333, 0.1667, 0.1731], ["Si", 1.0, 0.5, 0.2131], ["Si", 0.1667, 0.8333, 0.2131], ["Si", 0.0, 0.0, 0.2131], ["Si", 0.1667, 0.3333, 0.2131], ["Si", 0.3333, 0.6667, 0.2131], ["Si", 0.3333, 0.1667, 0.2131], ["Si", 0.5, 0.5, 0.2131], ["Si", 0.6667, 0.8333, 0.2131], ["Si", 0.5, 1.0, 0.2131], ["Si", 0.6667, 0.3333, 0.2131], ["Si", 0.8333, 0.6667, 0.2131], ["Si", 0.8333, 0.1667, 0.2131], ["C", 0.1667, 0.6667, 0.2265], ["C", 0.3333, 0.0, 0.2265], ["C", 0.1667, 0.1667, 0.2265], ["C", 0.3333, 0.5, 0.2265], ["C", 0.5, 0.8333, 0.2265], ["C", 0.5, 0.3333, 0.2265], ["C", 0.6667, 0.6667, 0.2265], ["C", 0.8333, 0.0, 0.2265], ["C", 0.6667, 0.1667, 0.2265], ["C", 0.8333, 0.5, 0.2265], ["C", 0.0, 0.8333, 0.2265], ["C", 0.0, 0.3333, 0.2265], ["H", 0.1667, 0.6667, 0.2491], ["H", 0.3333, 0.0, 0.2491], ["H", 0.1667, 0.1667, 0.2491], ["H", 0.3333, 0.5, 0.2491], ["H", 0.5, 0.8333, 0.2491], ["H", 0.5, 0.3333, 0.2491], ["H", 0.6667, 0.6667, 0.2491], ["H", 0.8333, 0.0, 0.2491], ["H", 0.6667, 0.1667, 0.2491], ["H", 0.8333, 0.5, 0.2491], ["H", 0.0, 0.8333, 0.2491], ["H", 0.0, 0.3333, 0.2491], ["O", 0.3362, 0.6635, 0.9654], ["O", 0.0134, 0.8068, 0.9238], ["Ga", 0.3772, 0.4837, 0.8784], ["Ba", 0.5524, 0.5177, 0.7105], ["O", 0.4229, 0.5292, 0.7601], ["O", 0.345, 0.4473, 0.669], ["Ga", 0.5144, 0.5245, 0.7929], ["Ga", 0.6981, 0.8793, 0.7792], ["Ga", 0.681, 0.1896, 0.9497], ["Ba", 0.3538, 0.0386, 0.6545], ["Ba", 0.0111, 0.1953, 0.9213], ["O", 0.1931, 0.0223, 0.8403], ["Ga", 0.2025, 0.2921, 0.6905], ["O", 0.1711, 0.5743, 0.6632], ["O", 0.2537, 0.6342, 0.7946], ["O", 0.7042, 0.8304, 0.9658], ["O", 0.6608, 0.3333, 0.9668], ["O", 0.2493, 0.546, 0.8636], ["O", 0.0019, 0.508, 0.9665], ["Ga", 0.0218, 0.6553, 0.9436], ["O", 0.0259, 0.5536, 0.9114], ["Ga", 0.3339, 0.6419, 0.8297], ["O", 0.5008, 0.0062, 0.6138], ["O", 0.6825, 0.2129, 0.7882], ["Ba", 0.1797, 0.2602, 0.8188], ["Ba", 0.4858, 0.336, 0.9268], ["Ba", 0.8384, 0.3549, 0.6604], ["O", 0.0155, 0.9965, 0.9639], ["O", 0.4956, 0.3454, 0.7925], ["O", 0.689, 0.2608, 0.9142], ["O", 0.3292, 0.2582, 0.7107], ["O", 0.1118, 0.1361, 0.666], ["O", 0.1623, 0.3288, 0.9669], ["Ga", 0.1516, 0.548, 0.7049], ["Ga", 0.8029, 0.3356, 0.8163], ["Ba", 0.52, 0.9528, 0.7188], ["O", 0.4971, 0.5069, 0.6147], ["O", 0.001, 0.5177, 0.6154], ["O", 0.935, 0.8362, 0.7052], ["Ga", 0.2837, 0.1164, 0.8734], ["Ga", 0.2861, 0.5155, 0.6405], ["Ba", 0.7246, 0.8627, 0.8504], ["O", 0.2584, 0.9428, 0.7101], ["O", 0.3199, 0.6604, 0.6152], ["O", 0.6369, 0.0121, 0.8802], ["O", 0.8245, 0.9118, 0.9117], ["O", 0.6693, 0.8556, 0.616], ["O", 0.0895, 0.7952, 0.6605], ["Ga", 0.1731, 0.9789, 0.9426], ["Ga", 0.8968, 0.5579, 0.7423], ["O", 0.2322, 0.0959, 0.9107], ["O", 0.2997, 0.2931, 0.8661], ["Ga", 0.6553, 0.192, 0.8783], ["O", 0.8163, 0.6606, 0.6142], ["O", 0.1734, 0.3476, 0.615], ["O", 0.8219, 0.019, 0.8031], ["O", 0.3189, 0.1427, 0.9647], ["Ga", 0.6573, 0.011, 0.6319], ["Ga", 0.1545, 0.176, 0.6295], ["O", 0.8415, 0.5143, 0.8005], ["Ga", 0.2766, 0.0982, 0.7328], ["O", 0.7549, 0.3339, 0.8533], ["O", 0.8338, 0.1746, 0.9644], ["O", 0.6982, 0.5086, 0.6674], ["Ga", 0.0515, 0.5683, 0.7948], ["Ga", 0.3613, 0.6592, 0.7613], ["Ba", 0.8299, 0.5884, 0.8804], ["O", 0.8434, 0.6668, 0.9644], ["O", 0.823, 0.1683, 0.6156], ["O", 0.8952, 0.7206, 0.7577], ["Ga", 0.1264, 0.6811, 0.6365], ["Ga", 0.3102, 0.4933, 0.9514], ["Ga", 0.9375, 0.899, 0.741], ["O", 0.0814, 0.3509, 0.7068], ["O", 0.1739, 0.8283, 0.9653], ["O", 0.3162, 0.1758, 0.6143], ["Ga", 0.0845, 0.8262, 0.8364], ["O", 0.0944, 0.6907, 0.857], ["O", 0.7062, 0.4174, 0.7379], ["O", 0.1926, 0.8399, 0.6127], ["O", 0.0053, 0.0144, 0.613], ["O", 0.4514, 0.1016, 0.868], ["O", 0.9943, 0.379, 0.8109], ["O", 0.4178, 0.5303, 0.8248], ["O", 0.4439, 0.8363, 0.8373], ["Ga", 0.861, 0.8329, 0.9426], ["O", 0.3171, 0.6762, 0.7238], ["O", 0.1094, 0.059, 0.7522], ["O", 0.513, 0.8465, 0.77], ["O", 0.0213, 0.5062, 0.7574], ["O", 0.3296, 0.8057, 0.8991], ["Ba", 0.8644, 0.8476, 0.6547], ["O", 0.5272, 0.015, 0.9634], ["Ga", 0.865, 0.6982, 0.7976], ["Ga", 0.6512, 0.499, 0.6312], ["Ba", 0.3995, 0.9937, 0.7997], ["O", 0.2893, 0.4471, 0.9147], ["O", 0.6612, 0.3421, 0.6151], ["Ba", 0.9342, 0.2238, 0.7605], ["Ga", 0.5954, 0.2981, 0.7672], ["O", 0.7833, 0.9322, 0.7434], ["O", 0.481, 0.5006, 0.9655], ["O", 0.0901, 0.7677, 0.7995], ["O", 0.0041, 0.5997, 0.7073], ["O", 0.8899, 0.7663, 0.8354], ["O", 0.4464, 0.1262, 0.7503], ["Ba", 0.5511, 0.8099, 0.9245], ["Ga", 0.1717, 0.6391, 0.8862], ["O", 0.6385, 0.0492, 0.6682], ["Ga", 0.0797, 0.7962, 0.6987], ["Ga", 0.439, 0.9192, 0.8709], ["O", 0.5686, 0.5948, 0.8855], ["O", 0.6867, 0.704, 0.7938]]}, "structure_after_r2scan": {"lattice_angstrom": [[9.228, 5.328, 0.0], [-9.228, 5.328, 0.0], [0.0, 0.0, 47.254]], "sites_fractional": [["Si", 0.9982, 0.5039, 0.5803], ["Si", 0.17, 0.8354, 0.5791], ["Si", 0.9972, 0.0004, 0.5785], ["Si", 0.1655, 0.3372, 0.579], ["Si", 0.3307, 0.6675, 0.5799], ["Si", 0.3314, 0.1692, 0.5793], ["Si", 0.4967, 0.5027, 0.5797], ["Si", 0.6655, 0.8364, 0.5811], ["Si", 0.4974, 0.0017, 0.5795], ["Si", 0.6642, 0.3336, 0.5802], ["Si", 0.8295, 0.6658, 0.5797], ["Si", 0.8312, 0.1682, 0.5807], ["C", 0.1656, 0.6668, 0.5661], ["C", 0.3333, 0.0042, 0.5661], ["C", 0.1648, 0.1696, 0.5662], ["C", 0.3316, 0.5021, 0.5666], ["C", 0.4978, 0.8337, 0.5672], ["C", 0.4985, 0.336, 0.5669], ["C", 0.6641, 0.6693, 0.567], ["C", 0.8309, 0.0014, 0.5667], ["C", 0.6656, 0.1683, 0.5668], ["C", 0.8311, 0.5001, 0.5666], ["C", 0.999, 0.833, 0.5671], ["C", 0.998, 0.3355, 0.5676], ["Si", 0.1664, 0.6664, 0.5265], ["Si", 0.3336, 0.001, 0.5265], ["Si", 0.1664, 0.1673, 0.5264], ["Si", 0.3332, 0.5005, 0.5265], ["Si", 0.4996, 0.8331, 0.527], ["Si", 0.5, 0.3338, 0.5268], ["Si", 0.6661, 0.6674, 0.5269], ["Si", 0.8323, 0.0, 0.5268], ["Si", 0.6666, 0.1671, 0.5268], ["Si", 0.833, 0.4998, 0.5268], ["Si", 0.9996, 0.8327, 0.5268], ["Si", 0.9992, 0.3334, 0.527], ["C", 0.1667, 0.5, 0.5134], ["C", 0.3333, 0.8333, 0.5134], ["C", 0.1667, 1.0, 0.5134], ["C", 0.3333, 0.3333, 0.5134], ["C", 0.5, 0.6667, 0.5134], ["C", 0.5, 0.1667, 0.5134], ["C", 0.6667, 0.5, 0.5134], ["C", 0.8333, 0.8333, 0.5134], ["C", 0.6667, 1.0, 0.5134], ["C", 0.8333, 0.3333, 0.5134], ["C", 0.0, 0.6667, 0.5134], ["C", 0.0, 0.1667, 0.5134], ["Si", 0.1667, 0.5, 0.4734], ["Si", 0.3333, 0.8333, 0.4734], ["Si", 0.1667, 1.0, 0.4734], ["Si", 0.3333, 0.3333, 0.4734], ["Si", 0.5, 0.6667, 0.4734], ["Si", 0.5, 0.1667, 0.4734], ["Si", 0.6667, 0.5, 0.4734], ["Si", 0.8333, 0.8333, 0.4734], ["Si", 0.6667, 1.0, 0.4734], ["Si", 0.8333, 0.3333, 0.4734], ["Si", 0.0, 0.6667, 0.4734], ["Si", 0.0, 0.1667, 0.4734], ["C", 0.1667, 0.6667, 0.46], ["C", 0.3333, 0.0, 0.46], ["C", 0.1667, 0.1667, 0.46], ["C", 0.3333, 0.5, 0.46], ["C", 0.5, 0.8333, 0.46], ["C", 0.5, 0.3333, 0.46], ["C", 0.6667, 0.6667, 0.46], ["C", 0.8333, 0.0, 0.46], ["C", 0.6667, 0.1667, 0.46], ["C", 0.8333, 0.5, 0.46], ["C", 0.0, 0.8333, 0.46], ["C", 0.0, 0.3333, 0.46], ["Si", 0.1667, 0.6667, 0.4201], ["Si", 0.3333, 0.0, 0.4201], ["Si", 0.1667, 0.1667, 0.4201], ["Si", 0.3333, 0.5, 0.4201], ["Si", 0.5, 0.8333, 0.4201], ["Si", 0.5, 0.3333, 0.4201], ["Si", 0.6667, 0.6667, 0.4201], ["Si", 0.8333, 0.0, 0.4201], ["Si", 0.6667, 0.1667, 0.4201], ["Si", 0.8333, 0.5, 0.4201], ["Si", 0.0, 0.8333, 0.4201], ["Si", 0.0, 0.3333, 0.4201], ["C", 1.0, 0.5, 0.4069], ["C", 0.1667, 0.8333, 0.4069], ["C", 0.0, 0.0, 0.4069], ["C", 0.1667, 0.3333, 0.4069], ["C", 0.3333, 0.6667, 0.4069], ["C", 0.3333, 0.1667, 0.4069], ["C", 0.5, 0.5, 0.4069], ["C", 0.6667, 0.8333, 0.4069], ["C", 0.5, 1.0, 0.4069], ["C", 0.6667, 0.3333, 0.4069], ["C", 0.8333, 0.6667, 0.4069], ["C", 0.8333, 0.1667, 0.4069], ["Si", 1.0, 0.5, 0.3668], ["Si", 0.1667, 0.8333, 0.3668], ["Si", 0.0, 0.0, 0.3668], ["Si", 0.1667, 0.3333, 0.3668], ["Si", 0.3333, 0.6667, 0.3668], ["Si", 0.3333, 0.1667, 0.3668], ["Si", 0.5, 0.5, 0.3668], ["Si", 0.6667, 0.8333, 0.3668], ["Si", 0.5, 1.0, 0.3668], ["Si", 0.6667, 0.3333, 0.3668], ["Si", 0.8333, 0.6667, 0.3668], ["Si", 0.8333, 0.1667, 0.3668], ["C", 0.1667, 0.6667, 0.3535], ["C", 0.3333, 0.0, 0.3535], ["C", 0.1667, 0.1667, 0.3535], ["C", 0.3333, 0.5, 0.3535], ["C", 0.5, 0.8333, 0.3535], ["C", 0.5, 0.3333, 0.3535], ["C", 0.6667, 0.6667, 0.3535], ["C", 0.8333, 0.0, 0.3535], ["C", 0.6667, 0.1667, 0.3535], ["C", 0.8333, 0.5, 0.3535], ["C", 0.0, 0.8333, 0.3535], ["C", 0.0, 0.3333, 0.3535], ["H", 0.1667, 0.6667, 0.3308], ["H", 0.3333, 0.0, 0.3308], ["H", 0.1667, 0.1667, 0.3308], ["H", 0.3333, 0.5, 0.3308], ["H", 0.5, 0.8333, 0.3308], ["H", 0.5, 0.3333, 0.3308], ["H", 0.6667, 0.6667, 0.3308], ["H", 0.8333, 0.0, 0.3308], ["H", 0.6667, 0.1667, 0.3308], ["H", 0.8333, 0.5, 0.3308], ["H", 0.0, 0.8333, 0.3308], ["H", 0.0, 0.3333, 0.3308], ["Si", 0.0005, 0.499, 0.0005], ["Si", 0.1704, 0.8299, 0.0008], ["Si", 0.0037, 0.9979, 0.9997], ["Si", 0.1642, 0.3287, 0.0016], ["Si", 0.3341, 0.665, 0.0002], ["Si", 0.3314, 0.1601, 0.9994], ["Si", 0.4982, 0.4982, 0.0003], ["Si", 0.675, 0.8304, 0.9997], ["Si", 0.5052, 0.0002, 0.9988], ["Si", 0.6668, 0.3338, 0.0011], ["Si", 0.8337, 0.6623, 0.9997], ["Si", 0.8356, 0.1664, 0.9998], ["C", 0.1686, 0.6649, 0.0138], ["C", 0.3369, 0.9973, 0.0129], ["C", 0.1672, 0.1633, 0.0134], ["C", 0.3322, 0.4979, 0.0138], ["C", 0.5045, 0.8325, 0.0118], ["C", 0.4975, 0.3304, 0.0128], ["C", 0.6675, 0.6622, 0.0134], ["C", 0.8379, 0.0005, 0.0128], ["C", 0.6687, 0.1662, 0.0133], ["C", 0.8338, 0.4987, 0.0138], ["C", 0.0017, 0.8309, 0.0129], ["C", 0.9995, 0.3317, 0.0136], ["Si", 0.167, 0.6664, 0.0534], ["Si", 0.3343, 0.9996, 0.053], ["Si", 0.1665, 0.1657, 0.0533], ["Si", 0.3331, 0.4998, 0.0535], ["Si", 0.5008, 0.8334, 0.0526], ["Si", 0.4991, 0.3327, 0.053], ["Si", 0.6667, 0.6655, 0.0532], ["Si", 0.8345, 0.0004, 0.053], ["Si", 0.667, 0.1664, 0.0532], ["Si", 0.8333, 0.5, 0.0534], ["Si", 0.0001, 0.8329, 0.0531], ["Si", 0.9994, 0.333, 0.0534], ["C", 0.1667, 0.5, 0.0665], ["C", 0.3333, 0.8333, 0.0665], ["C", 0.1667, 1.0, 0.0665], ["C", 0.3333, 0.3333, 0.0665], ["C", 0.5, 0.6667, 0.0665], ["C", 0.5, 0.1667, 0.0665], ["C", 0.6667, 0.5, 0.0665], ["C", 0.8333, 0.8333, 0.0665], ["C", 0.6667, 1.0, 0.0665], ["C", 0.8333, 0.3333, 0.0665], ["C", 0.0, 0.6667, 0.0665], ["C", 0.0, 0.1667, 0.0665], ["Si", 0.1667, 0.5, 0.1066], ["Si", 0.3333, 0.8333, 0.1066], ["Si", 0.1667, 1.0, 0.1066], ["Si", 0.3333, 0.3333, 0.1066], ["Si", 0.5, 0.6667, 0.1066], ["Si", 0.5, 0.1667, 0.1066], ["Si", 0.6667, 0.5, 0.1066], ["Si", 0.8333, 0.8333, 0.1066], ["Si", 0.6667, 1.0, 0.1066], ["Si", 0.8333, 0.3333, 0.1066], ["Si", 0.0, 0.6667, 0.1066], ["Si", 0.0, 0.1667, 0.1066], ["C", 0.1667, 0.6667, 0.1199], ["C", 0.3333, 0.0, 0.1199], ["C", 0.1667, 0.1667, 0.1199], ["C", 0.3333, 0.5, 0.1199], ["C", 0.5, 0.8333, 0.1199], ["C", 0.5, 0.3333, 0.1199], ["C", 0.6667, 0.6667, 0.1199], ["C", 0.8333, 0.0, 0.1199], ["C", 0.6667, 0.1667, 0.1199], ["C", 0.8333, 0.5, 0.1199], ["C", 0.0, 0.8333, 0.1199], ["C", 0.0, 0.3333, 0.1199], ["Si", 0.1667, 0.6667, 0.1599], ["Si", 0.3333, 0.0, 0.1599], ["Si", 0.1667, 0.1667, 0.1599], ["Si", 0.3333, 0.5, 0.1599], ["Si", 0.5, 0.8333, 0.1599], ["Si", 0.5, 0.3333, 0.1599], ["Si", 0.6667, 0.6667, 0.1599], ["Si", 0.8333, 0.0, 0.1599], ["Si", 0.6667, 0.1667, 0.1599], ["Si", 0.8333, 0.5, 0.1599], ["Si", 0.0, 0.8333, 0.1599], ["Si", 0.0, 0.3333, 0.1599], ["C", 1.0, 0.5, 0.1731], ["C", 0.1667, 0.8333, 0.1731], ["C", 0.0, 0.0, 0.1731], ["C", 0.1667, 0.3333, 0.1731], ["C", 0.3333, 0.6667, 0.1731], ["C", 0.3333, 0.1667, 0.1731], ["C", 0.5, 0.5, 0.1731], ["C", 0.6667, 0.8333, 0.1731], ["C", 0.5, 1.0, 0.1731], ["C", 0.6667, 0.3333, 0.1731], ["C", 0.8333, 0.6667, 0.1731], ["C", 0.8333, 0.1667, 0.1731], ["Si", 1.0, 0.5, 0.2131], ["Si", 0.1667, 0.8333, 0.2131], ["Si", 0.0, 0.0, 0.2131], ["Si", 0.1667, 0.3333, 0.2131], ["Si", 0.3333, 0.6667, 0.2131], ["Si", 0.3333, 0.1667, 0.2131], ["Si", 0.5, 0.5, 0.2131], ["Si", 0.6667, 0.8333, 0.2131], ["Si", 0.5, 1.0, 0.2131], ["Si", 0.6667, 0.3333, 0.2131], ["Si", 0.8333, 0.6667, 0.2131], ["Si", 0.8333, 0.1667, 0.2131], ["C", 0.1667, 0.6667, 0.2265], ["C", 0.3333, 0.0, 0.2265], ["C", 0.1667, 0.1667, 0.2265], ["C", 0.3333, 0.5, 0.2265], ["C", 0.5, 0.8333, 0.2265], ["C", 0.5, 0.3333, 0.2265], ["C", 0.6667, 0.6667, 0.2265], ["C", 0.8333, 0.0, 0.2265], ["C", 0.6667, 0.1667, 0.2265], ["C", 0.8333, 0.5, 0.2265], ["C", 0.0, 0.8333, 0.2265], ["C", 0.0, 0.3333, 0.2265], ["H", 0.1667, 0.6667, 0.2491], ["H", 0.3333, 0.0, 0.2491], ["H", 0.1667, 0.1667, 0.2491], ["H", 0.3333, 0.5, 0.2491], ["H", 0.5, 0.8333, 0.2491], ["H", 0.5, 0.3333, 0.2491], ["H", 0.6667, 0.6667, 0.2491], ["H", 0.8333, 0.0, 0.2491], ["H", 0.6667, 0.1667, 0.2491], ["H", 0.8333, 0.5, 0.2491], ["H", 0.0, 0.8333, 0.2491], ["H", 0.0, 0.3333, 0.2491], ["O", 0.3335, 0.6573, 0.9652], ["O", 0.0122, 0.8009, 0.9239], ["Ga", 0.3741, 0.46, 0.8781], ["Ba", 0.5613, 0.4948, 0.712], ["O", 0.4117, 0.4986, 0.7597], ["O", 0.3569, 0.4322, 0.6689], ["Ga", 0.5084, 0.4965, 0.7919], ["Ga", 0.7017, 0.8546, 0.7796], ["Ga", 0.6815, 0.1871, 0.9501], ["Ba", 0.3534, 0.0309, 0.6548], ["Ba", 0.0114, 0.1872, 0.9227], ["O", 0.1805, 0.9912, 0.8419], ["Ga", 0.2153, 0.276, 0.6901], ["O", 0.1845, 0.5569, 0.6625], ["O", 0.2554, 0.6243, 0.7942], ["O", 0.7038, 0.8278, 0.9661], ["O", 0.6617, 0.3307, 0.9665], ["O", 0.2507, 0.5267, 0.8639], ["O", 0.0004, 0.5048, 0.9664], ["Ga", 0.0237, 0.6519, 0.9434], ["O", 0.025, 0.5454, 0.9112], ["Ga", 0.3297, 0.6151, 0.8292], ["O", 0.5018, 0.0029, 0.614], ["O", 0.6828, 0.1814, 0.7881], ["Ba", 0.1748, 0.2232, 0.8175], ["Ba", 0.4832, 0.3268, 0.9275], ["Ba", 0.842, 0.3553, 0.6582], ["O", 0.0131, 0.9918, 0.9638], ["O", 0.5009, 0.323, 0.7912], ["O", 0.6818, 0.2451, 0.9135], ["O", 0.3364, 0.2339, 0.7105], ["O", 0.1249, 0.1207, 0.6656], ["O", 0.1618, 0.3261, 0.9669], ["Ga", 0.1609, 0.5273, 0.7029], ["Ga", 0.8058, 0.3046, 0.8158], ["Ba", 0.5231, 0.9346, 0.7183], ["O", 0.4907, 0.5053, 0.6151], ["O", 0.0026, 0.5138, 0.615], ["O", 0.9434, 0.8145, 0.7049], ["Ga", 0.279, 0.0938, 0.8738], ["Ga", 0.3062, 0.5048, 0.6391], ["Ba", 0.7235, 0.8346, 0.8534], ["O", 0.2618, 0.9179, 0.7105], ["O", 0.3172, 0.6527, 0.6153], ["O", 0.631, 0.9897, 0.8803], ["O", 0.818, 0.9013, 0.9117], ["O", 0.6693, 0.85, 0.6162], ["O", 0.1011, 0.7732, 0.6605], ["Ga", 0.1714, 0.9731, 0.9434], ["Ga", 0.8996, 0.528, 0.7412], ["O", 0.2358, 0.085, 0.9112], ["O", 0.291, 0.2686, 0.8656], ["Ga", 0.6485, 0.1682, 0.8782], ["O", 0.8113, 0.6538, 0.6141], ["O", 0.1747, 0.3401, 0.6151], ["O", 0.8283, 0.9921, 0.8035], ["O", 0.3159, 0.139, 0.965], ["Ga", 0.6583, 0.006, 0.6318], ["Ga", 0.1563, 0.1677, 0.6289], ["O", 0.8416, 0.4835, 0.8005], ["Ga", 0.2791, 0.0729, 0.7327], ["O", 0.7602, 0.304, 0.853], ["O", 0.8325, 0.1698, 0.9645], ["O", 0.6978, 0.505, 0.6669], ["Ga", 0.0506, 0.5437, 0.7948], ["Ga", 0.3598, 0.636, 0.7607], ["Ba", 0.8207, 0.55, 0.8794], ["O", 0.8411, 0.6626, 0.9646], ["O", 0.8226, 0.1654, 0.6156], ["O", 0.8867, 0.6849, 0.7567], ["Ga", 0.148, 0.671, 0.6349], ["Ga", 0.3116, 0.488, 0.9513], ["Ga", 0.9404, 0.8697, 0.7411], ["O", 0.0945, 0.3319, 0.7071], ["O", 0.1749, 0.8245, 0.9655], ["O", 0.3188, 0.1704, 0.6142], ["Ga", 0.0746, 0.7966, 0.8362], ["O", 0.0918, 0.6572, 0.8542], ["O", 0.7108, 0.381, 0.7369], ["O", 0.194, 0.8351, 0.6127], ["O", 0.0035, 0.0096, 0.613], ["O", 0.4472, 0.0803, 0.8668], ["O", 0.9989, 0.353, 0.8102], ["O", 0.4042, 0.4964, 0.8229], ["O", 0.4468, 0.8098, 0.8369], ["Ga", 0.8575, 0.8248, 0.9426], ["O", 0.3197, 0.6581, 0.7234], ["O", 0.1129, 0.0287, 0.753], ["O", 0.5169, 0.821, 0.7695], ["O", 0.0239, 0.4808, 0.7575], ["O", 0.3231, 0.7889, 0.8977], ["Ba", 0.8756, 0.8363, 0.6547], ["O", 0.5255, 0.0134, 0.9637], ["Ga", 0.8578, 0.6647, 0.7972], ["Ga", 0.6468, 0.494, 0.6309], ["Ba", 0.3894, 0.9519, 0.7981], ["O", 0.292, 0.4347, 0.9149], ["O", 0.6589, 0.3393, 0.615], ["Ba", 0.9374, 0.1994, 0.7593], ["Ga", 0.599, 0.2687, 0.767], ["O", 0.789, 0.9069, 0.7437], ["O", 0.4815, 0.4971, 0.9655], ["O", 0.0811, 0.7434, 0.7988], ["O", 0.0073, 0.5723, 0.7065], ["O", 0.8785, 0.7293, 0.8355], ["O", 0.4469, 0.0983, 0.7506], ["Ba", 0.5461, 0.8178, 0.9272], ["Ga", 0.1689, 0.6191, 0.8855], ["O", 0.6371, 0.0412, 0.6682], ["Ga", 0.0853, 0.7704, 0.6984], ["Ga", 0.4359, 0.8972, 0.8694], ["O", 0.5678, 0.5645, 0.8837], ["O", 0.6822, 0.674, 0.7928]]}, "definitions": "The barrier for holes is the channel's valence edge less the insulator's, and that for electrons is the insulator's conduction edge less the channel's. By our own rule, the glass's valence edge passes over one filled level for every 20 anions, which in oxides usually puts it 0.2 to 0.7 eV under the highest, and with nitrogen can put it further. Its conduction edge passes over up to as many empty levels that are spread over fewer than ten atoms.", "run_times": ["r²SCAN and HSE06 on the channel's crystal (8 atoms): 8 s on 16 vCPUs (Intel Xeon).", "melt, quench and vibrations of the glass with PET-MAD, 6 runs (113 atoms): 2,467 to 2,678 s each on 4 vCPUs (AMD EPYC).", "r²SCAN relaxation of the glass in the DFT code, 6 runs (113 atoms): 236 to 598 s each on 16 vCPUs (AMD EPYC, Intel Xeon).", "levels of the glass in the DFT code, once with HSE06 and twice with dielectric-dependent PBE0, 6 runs (113 atoms): 511 to 1,018 s each on 16 vCPUs (AMD EPYC, Intel Xeon).", "melt and quench of the insulator on the channel with PET-MAD, 10 runs (281 atoms): 653 to 2,136 s each on 16 vCPUs (AMD EPYC, Intel Xeon).", "r²SCAN relaxation of the stack in the DFT code, 10 runs (377 atoms): 212 to 512 s each on 16 vCPUs (Intel Xeon)."]}